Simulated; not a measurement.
{"formula": "Zn4BeS5", "space_group": "I-4m2", "property": "point defect", "of": {"defect": "Li on Be's site"}, "method": {"name": "r²SCAN supercell at one k-point, searched from several starting structures in PBEsol, corrected for its size, and set against HSE06's band edges", "program": "VASP 6.6.1, with our DFT code for the band edges and the permittivity, and pydefect 0.10.1 for the correction", "known_error": "Twenty-four acceptors' levels were 0.26 eV from measured ones on average, and mostly too deep, and localised holes were up to 0.8 eV too deep; formation energies were 0.5 eV off for Schottky and Frenkel pairs, nearly all in halides, and a like calculation of neutral oxygen vacancies was 0.8 eV off."}, "notes": ["Charges from +1 to −1 were calculated, in a supercell of 90 atoms whose images lie 11.2 Å apart. There, at one mean-value k-point, away from Γ, VASP relaxed nine defect structures with PBEsol, and then, with r²SCAN, the best at each charge that the defect held. A relaxation stops, often at its first step in the second functional, once it is predicted to gain under 4 meV more in the first or 8 meV in the second, and that gain is counted. One that runs out of steps may have up to 50 meV left. The size correction (after Kumagai and Oba) uses a static permittivity of 8.2 to 8.5 by axis.", "The remaining notes are on the crystal's structure and ground state.", "The gap in r²SCAN is typically 20 to 30% too narrow, by our tests."], "caution": "Some of these results are doubtful; see the notes after them.", "values": {"host_band_gap_eV": 3.75, "stable_charges": [0, -1], "further_charges_may_be_stable": true, "transition_levels": [{"charges": "0/-1", "above_valence_band_eV": 0.23, "below_conduction_band_eV": 3.52}], "formation_energy_with_fermi_level_at_valence_band_top_eV": {"+1": 1.22, "0": 0.96, "-1": 1.18}, "formation_energy_with_fermi_level_in_mid_gap_eV": -0.69, "growth_for_these_energies": {"favours_the_defect": "most", "chemical_potentials_from_elements_at_0_K_eV": {"Li": -2.27, "Be": -2.44}, "in_equilibrium_with": ["the phases into which the crystal would decompose, in its place", "elemental S", "solid BeS from the Materials Project", "solid Li₂S from the Materials Project"]}, "unpaired_electrons": {"0": 1, "-1": 0}}, "structure": {"cell": {"a": 3.726, "c": 26.625}, "sites": [["Zn", "4e", 0, 0, 0.1981], ["Zn", "4e", 0, 0, 0.4057], ["Be", "2a", 0, 0, 0], ["S", "2c", 0, 0.5, 0.25], ["S", "4f", 0, 0.5, 0.042], ["S", "4f", 0, 0.5, 0.6462]], "relaxed_in": "r²SCAN", "starting_structure": "a calculated one, made by putting other elements into a structure from the Materials Project or the Crystallography Open Database and relaxing it with the learned potential PET-OMat"}, "ground_state": {"method": "r²SCAN", "program": "our DFT code", "energy_above_hull_meV_per_atom": 22, "magnetic_order": "none"}, "notes_on_the_results": {"notes": ["Aligned by the mean electrostatic potential, HSE06's valence-band top lies 0.47 eV below r²SCAN's, and its conduction-band bottom 0.18 eV above r²SCAN's, whose gap is 3.11 eV with the supercell's settings. Unless it is said below, a deep level stays put while those edges move, so its depth changes by that edge's shift.", "At the level (0/−1) the hole is localised on a single S (one with 1 Be, 1 Li and 2 Zn neighbours), though it is at the point of spreading. Its energy is taken from the orbital that it empties, in the distorted cell with that orbital filled, since r²SCAN would spread it out, and moves with the valence-band top from r²SCAN to HSE06. In our tests holes that spread this far over their neighbours came out 0.2 to 0.3 eV too deep in a cell of the usual size. So this acceptor may really be shallow. It isn't known whether the defect can turn positive, since no starting structure put a second hole into the first one's distortion.", "At a charge of −1, it has 4 S at 2.37 Å, where Be had 4 S at 2.17 Å. At a charge of 0 the defect has the localised hole. 46% of its orbital is on one S, with 7% on another S nearby. The first S's bond to Be, of 2.07 Å, lengthens by 0.07 Å, its 2 bonds to Zn, of 2.28 Å, lengthen by 0.06 Å, and its bond to Li, of 2.38 Å, lengthens by 0.37 Å. The S moves 0.22 Å relative to those neighbours.", "At a charge of +1 it or the atoms near it can rearrange, but the best such structure that was found misses being stable by 0.26 eV where it comes nearest: it has 4 S at 2.26 to 2.39 Å, where Be had 4 S at 2.17 Å, and lies 0.5 Å off the site, and 2 S atoms have moved 0.7 Å off their sites, and two S have formed a bond of 2.14 Å.", "These energies put the crystal 22 meV per atom above its competing phases of other formulas, which is within the functional's error, so it is taken as level with them, which narrows the chemical potentials' range or fixes them.", "The following capture's numbers are only for information, and aren't settled, since the carrier is loosely trapped, and in GaN such a one's emission came out 0.8 eV too low. At a charge of 0 the defect can capture an electron from the conduction-band bottom, which frees 3.53 eV. The atoms then move, by 2.0 amu^½ Å in mass-weighted distance, and give 0.47 eV to phonons, so the emission peaks at 3.06 eV. Of that relaxation, 0.11 eV is the correction for the cell's size, mostly for the ions' polarisation beyond it. The motion and its forces are only those within the cell. By the forces that set off that motion, the phonons' mean energy is 40 meV, and so the Huang–Rhys factor is 12. That makes the band 0.32 eV wide at half its height in the cold, and 0.40 eV at 300 K. The two states' parabolas cross 5.0 eV up, which is the classical barrier to capture without light. Any error in HSE06's gap passes into these energies.", "With the Fermi level less than 2.57 eV below the conduction-band bottom its energy is below zero, so it would form until it had pushed the Fermi level back.", "Only the nearest neighbours are listed, so longer bonds may be left out. HSE06 often makes so wide a gap too narrow, by a few tenths of an eV or, in the widest, by over 2 eV, so levels may lie further from one edge or both than is given, and one just inside the true gap may be missed. The edges' error also passes into the formation energies of charged states, and of those with a shallow or localised carrier."]}, "run_times": {"this_property": ["Our DFT code, r²SCAN single point (10 atoms, 49 k-points): 4 s on 4 vCPUs (Intel Xeon 6975P-C).", "Our DFT code, HSE06 single point with band energies (10 atoms, 25 k-points, bands at 3 k-points): 27 s on 16 vCPUs (AMD EPYC).", "Our DFT code, r²SCAN single point with band energies (10 atoms, 144 k-points, bands at 4 k-points): 11 s on 4 vCPUs (AMD EPYC).", "Our DFT code, r²SCAN DFPT Γ-point phonons, permittivity and Born charges with their ground state (10 atoms, 49 k-points, further k-points of its own for the field's response): 24 s on 16 vCPUs (AMD EPYC).", "pydefect, finite-size charge corrections, 14 runs: 2 to 4 s each on 4 vCPUs (AMD EPYC), summing to 41 s.", "Its runs, timed or not, include those on the perfect crystal, and any on an element, but not those behind its hull of competing phases."]}}